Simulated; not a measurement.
{"formula": "Ca2NbWO6", "space_group": "P2_1/c", "property": "band gap and magnetic moments under pressure", "method": {"name": "r²SCAN+U (U = 3 eV on W), from cells of slightly less and more volume with the shape and atoms relaxed, at 0 K", "program": "dft", "known_error": "In our tests of r²SCAN on nine mostly stiff crystals without moments, the gap's dE/d ln V was on average 1.0 eV from the measured one and its dE/dP 7 meV per GPa, though a soft crystal's error per GPa can be many times that, and those tests say nothing of a magnet's slopes."}, "notes": ["The slopes leave out spin–orbit coupling, which can change them.", "The remaining notes are on the crystal's structure and ground state.", "The gap in r²SCAN+U may be too narrow, but a U on Mo or W can also open a gap in a crystal that is really a metal.", "The magnetic orders were compared without spin–orbit coupling, which is strong on W, and can change which is lowest.", "r²SCAN+U can choose the wrong magnetic order, or give one to a crystal that really has none."], "caution": "The crystal's structure or ground state is in some doubt; see the notes after the results.", "values": {"gap_slope_with_pressure_meV_per_GPa": -10.4, "gap_slope_with_log_volume_eV": 1.83, "least_direct_gap_slope_with_log_volume_eV": 1.23, "log_moment_slope_with_log_volume": 0.24, "hydrostatic_bulk_modulus_GPa": 176}, "structure": {"cell": {"a": 5.48, "b": 5.682, "c": 9.602, "beta": 125.04}, "sites": [["Ca", "4e", 0.2401, 0.0526, 0.7523], ["Nb", "2a", 0, 0, 0], ["W", "2d", 0.5, 0, 0.5], ["O", "4e", 0.1364, 0.2109, 0.4452], ["O", "4e", 0.2485, 0.6935, 0.4538], ["O", "4e", 0.3403, 0.0368, 0.243]], "relaxed_in": "r²SCAN+U (U = 3 eV on W)", "starting_structure": "a guess, made by putting other elements into a known structure and scaling its cell"}, "ground_state": {"method": "r²SCAN+U", "program": "dft", "energy_above_hull_meV_per_atom": 63, "band_gap_eV": 1.42, "band_gap_with_spin_orbit_eV": 1.41, "magnetic_order": "antiferromagnetic"}, "notes_on_the_results": {"notes": ["With 2% less and more volume (steps of 0.02 in ln V), and the shape and atoms relaxed, in the same magnetic order, the pressure changes by +3.66 and −3.37 GPa, which is a bulk modulus of 176 GPa. Each 1% of volume changes a by 0.38%, b by 0.27% and c by 0.34%, and the angles too.", "The r²SCAN+U gap changes by −36 meV when squeezed and by +37 meV when stretched, so dE/d ln V is 1.83 eV and dE/dP is −10.4 meV per GPa.", "The least direct gap changes by −26 meV when squeezed and by +24 meV when stretched, so its dE/d ln V is 1.23 eV and its dE/dP is −7.0 meV per GPa.", "The integral of the spin density's size, which is 0.29 μB per atom, changes by −0.48% when squeezed and by +0.48% when stretched, so d ln m/d ln V is 0.24.", "The remaining notes are on the crystal's structure and ground state.", "The lowest calculated mixture of competing phases rests on the fitted energy of W, with which that metal's compounds are usually off by 0.1 eV for each of its atoms, and seldom by over 0.3. Alloys and other metal-rich compounds of W are left out in r²SCAN+U, and one of them might lower the mixture.", "In rougher runs, whose k-points may differ, another magnetic order lies only 0.1 meV per W above the one that is given, and has a gap in r²SCAN+U that is about 0.4 eV wider.", "A non-collinear magnetic order, of which none was calculated, is likely to be lower."]}, "run_times": {"this_property": ["r²SCAN+U relaxation in a fixed cell, 7 runs (20 atoms, 150 k-points, spin-polarised): from 33 s (2 steps) to 57 s (4 steps) on 16 vCPUs (AMD EPYC), summing to 5.5 min.", "r²SCAN+U single point with band energies, 3 runs (20 atoms, 150 k-points, spin-polarised): from 33 s (bands at 62 k-points) to 40 s (bands at 82 k-points) on 16 vCPUs (AMD EPYC), summing to 1.8 min.", "Together these used 1.9 vCPU-hours."]}}